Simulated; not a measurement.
{"formula": "Li2TlNbS4", "space_group": "I-42m", "property": "effective masses", "method": {"name": "r²SCAN without spin–orbit coupling or phonons, as the bare bands' conductivity masses, averaged over each edge's carriers at 300 K", "program": "The DFT code and BoltzTraP2 26.3.1", "known_error": "In our tests against HSE06 with spin–orbit coupling, r²SCAN's mean masses were 8% off for the electrons of 12 semiconductors and 13% off for the holes of nine, which were mostly too light."}, "notes": ["A carrier's mass is the harmonic mean over directions.", "The distance to the next band is the least at one k-point, among the states within 0.1 eV of the edge.", "Spin–orbit coupling on its heavy atoms can change the masses markedly.", "Coordinates of k are in the reciprocal axes of the conventional cell.", "The remaining notes are on the crystal's structure and ground state.", "The gap in r²SCAN is typically 20 to 30% too narrow, by our tests."], "caution": "Some of these results are doubtful; see the notes after them.", "values": {"electron_mass_mₑ": 1.7, "electron_masses_by_direction_mₑ": {"in the ab plane": 2.0, "along c": 1.3}, "electron_density_of_states_mass_mₑ": 3.2, "effective_density_of_conduction_states_at_300_K_per_cm3": 1.4e+20, "conduction_bottom_at": "zone-boundary point k = (0, 0, 1)", "distance_to_the_next_conduction_band_eV": 0.3, "hole_mass_mₑ": 0.71, "hole_masses_by_direction_mₑ": {"in the ab plane": 0.61, "along c": 1.1}, "hole_density_of_states_mass_mₑ": 2.7, "effective_density_of_valence_states_at_300_K_per_cm3": 1.1e+20, "valence_top_at": "zone-boundary point k = (0.5, 0, 0.5)", "distance_to_the_next_valence_band_eV": 0.69}, "structure": {"cell": {"a": 6.698, "c": 8.506}, "sites": [["Li", "4d", 0, 0.5, 0.25], ["Tl", "2a", 0, 0, 0], ["Nb", "2b", 0, 0, 0.5], ["S", "8i", 0.1956, 0.1956, 0.3429]], "relaxed_in": "r²SCAN", "starting_structure": "a calculated one from the Alexandria database"}, "ground_state": {"method": "r²SCAN", "program": "dft", "energy_above_hull_meV_per_atom": 31, "magnetic_order": "none"}, "notes_on_the_results": {"notes": ["HSE06 puts the conduction bottom at zone-boundary point k = (0.5, 0, 0.5), so the electrons' masses may differ from these."]}, "run_times": {"this_property": ["r²SCAN single point with band energies (8 atoms, 75 k-points, bands at 40 k-points): 13 s on 4 vCPUs (Intel Xeon).", "r²SCAN single point with band energies, 5 runs (8 atoms, 75 k-points): from 14 s (bands at 205 k-points) to 28 s (bands at 320 k-points) on 16 vCPUs (Intel Xeon), summing to 95 s.", "BoltzTraP2, band interpolation and Boltzmann transport (8 atoms, 3 bands, 728 irreducible k-points): 20 s on 4 vCPUs (AMD EPYC).", "Together these used 28 vCPU-minutes."]}}